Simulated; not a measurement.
{"formula": "EuTe", "space_group": "Fm-3m", "property": "relaxed structure and ground state", "method": {"name": "LAK", "program": "VASP 6.6.1", "in_general": "The crystal is relaxed with density functional theory in VASP, a plane-wave PAW code, using LAK, a meta-GGA functional, with spin. DFT starts from a learned potential's guess (PET-MAD or PET-OMat) where that lies near the starting structure, and from the starting structure too where the guess goes far. A few collinear magnetic orders are tried wherever a moment survives, and the relaxation keeps the starting symmetry unless such an order lowers it. All this is at 0 K, for perfectly ordered crystals, without zero-point energy, spin–orbit coupling, a Hubbard U or long-range dispersion forces. VASP gives the energies, forces and stresses, and our own optimiser moves the atoms and the cell, with the stress corrected for the finite cutoff.", "caveats": ["The ground state's runs didn't search the filling of the open d or f shell, so a state of lower energy, perhaps with a gap, may have been missed."]}, "caution": "Some of these results are doubtful; see the notes after them.", "structure": {"cell": {"a": 6.674}, "sites": [["Eu", "4a", 0, 0, 0], ["Te", "4b", 0.5, 0.5, 0.5]], "relaxed_in": "LAK", "starting_structure": "a measured one from the Crystallography Open Database", "before_relaxation": {"space_group": "Fm-3m", "cell": {"a": 6.572}, "sites": [["Eu", "4a", 0, 0, 0], ["Te", "4b", 0.5, 0.5, 0.5]]}}, "values": {"volume_Å3_per_atom": 37.16, "density_g_per_cm3": 6.25, "formation_energy_eV_per_atom": -1.769, "band_gap_eV": 0.0, "magnetic_order": "ferromagnetic", "net_spin_moment_μB_per_formula_unit": 7.0, "largest_atomic_spin_moment_μB": 6.93}, "measured": ["Measured at an unlisted temperature: a = 6.572 Å (Klemm and Senff, Zeitschrift für anorganische und allgemeine Chemie, 1939; COD 1010578). Cells that old were often given in kX units, and so may be 0.2% too short. The relaxed volume is 4.7% larger."], "notes_on_the_results": {"notes": ["Relaxed EuTe: space group Fm-3m, 2 atoms in the primitive cell, 37.16 Å³ per atom, 6.25 g/cm³", "Neighbours: Eu has 6 Te at 3.34 Å [EuTe₆ octahedron]. Te has 6 Eu at 3.34 Å.", "Formation energy: −1.769 eV per atom, from hcp Eu (space group P6_3/mmc, ferromagnetic in LAK; LAK puts this form 55 meV per atom lower than bcc Eu) and trigonal Te (space group P3_121).", "Magnetism: undecided, since the lowest states are too close to rank with confidence. One has opposed spins and no net moment, and the results here are for another, which is ferromagnetic, with a net moment of 7.00 μB per formula unit (μ₀M = 1.098 T). The pairs that Te bridges at over 140° are Eu–Te–Eu at 6.67 Å (180°). The moments within atomic spheres, whose radii are about 0.4 of each atom's shortest bond and so grow with it, are Eu 6.93, Te −0.09 μB.", "This is the lowest state found from four collinear starts. On the structure relaxed from parallel spins, rougher runs with fewer k-points give the states these energies in meV per Eu, by the share of Eu–Eu pairs that are opposed: parallel, 0; half at 4.72 Å and all at 6.67 Å, +1.0; 2/3 at 4.72 Å and 1/3 at 6.67 Å, +9.4; 2/3 at 4.72 Å and none at 6.67 Å, +11.8. With each relaxed and with the full k-points, the best other state lies 0.3 meV per Eu higher.", "Band gap (LAK): none, as the valence and conduction bands overlap, by at least 0.15 eV. The density of states at the Fermi level, averaged over about 0.1 eV, is 0.10 per eV per atom. Its spin polarisation is 100%, in favour of the majority spin. It is a half-metal: the minority spin has a gap of 2.26 eV, with the Fermi level 1.91 eV above the gap's lower edge. But LAK puts europium's filled 4f states too high, which often closes a gap, and makes what is said of the two spins unreliable. The electrons here nearly fill whole bands, so the real crystal may well be a semiconductor."], "on_the_method": {"caveats": ["The density of states at the Fermi level, averaged over about 0.1 eV, is 0.10 per eV per atom. Its spin polarisation is 100%, in favour of the majority spin. It is a half-metal: the minority spin has a gap of 2.26 eV, with the Fermi level 1.91 eV above the gap's lower edge. But LAK puts europium's filled 4f states too high, which often closes a gap, and makes what is said of the two spins unreliable."]}}, "run_times": {"this_calculation": ["VASP, LAK single point, 5 runs (spin-polarised, light settings): from 4.7 min (2 atoms, 8×8×8 k-mesh) to 11 min (8 atoms, 128 k-points) on 4 vCPUs (AMD EPYC), summing to 38 min.", "The learned potential PET-OMat, finite-difference Hessian to precondition DFT's relaxation, 4 runs: from 8 s (2 atoms) to 9 s (4 atoms) on 4 vCPUs, summing to 35 s.", "VASP, LAK relaxation, 2 runs (2 atoms, 9×9×9 k-mesh, spin-polarised, 3 steps): 7.9 to 11 min each on 4 vCPUs (AMD EPYC).", "VASP, LAK relaxation, 3 runs (spin-polarised, 3 steps): from 4.0 min (2 atoms, 11×11×11 k-mesh) to 18 min (4 atoms, 864 k-points) on 16 vCPUs, summing to 27 min.", "VASP, LAK single point with band energies, 2 runs (2 atoms, 12×12×12 k-mesh, bands at 260 k-points, spin-polarised): 11 to 13 min each on 4 vCPUs (AMD EPYC).", "Together these used 13 vCPU-hours."]}}